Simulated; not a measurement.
{"formula": "PuH2", "space_group": "Fm-3m", "property": "magnetic ground state among collinear orders", "method": {"name": "r²SCAN", "program": "dft", "known_error": "On compounds of Ce, Yb and the actinides in our tests, it told rightly whether a magnet has a net moment or is an antiferromagnet in 29 of 41, and gave moments to 30 of 43 that have no magnetic order."}, "notes": ["The moments are spins alone, and a site's is that within a sphere whose radius is about 0.4 of its atom's shortest bond.", "The values with spin–orbit coupling rest on a further run, with no atom moved and the spins started along c. All the others leave it out.", "A partly filled 5f shell has several states in r²SCAN, and a calculation can end in one that is up to 0.1 eV per atom above the lowest, with another gap and another ranking of the magnetic orders.", "The moments on plutonium are the spins alone, without the orbital moment, which opposes the spin and is usually as large or larger. The real moments on plutonium, and their order, may be quite different, or they may vanish. With five 5f electrons plutonium's real moment is about 1 μB at most, and with six it is zero, so a larger spin here doesn't mean a larger real moment.", "The fillings of the 5f orbitals in these states weren't compared, so some of the difference between them may not be a coupling of the spins.", "DFT can miss strong correlation in the 5f bands of plutonium, so the real states at the Fermi level may be quite different.", "The ground state's two gaps alone don't show whether spin–orbit coupling has inverted the bands.", "r²SCAN can give a metal moments that are too large, or that the real one lacks, and can choose the wrong order."], "caution": "Some of these results are doubtful; see the notes after them.", "structure": {"cell": {"a": 5.334}, "sites": [["Pu", "4a", 0, 0, 0], ["H", "8c", 0.25, 0.25, 0.25]], "relaxed_in": "r²SCAN", "starting_structure": "a measured one from the Crystallography Open Database"}, "values": {"magnetic_order": "antiferromagnetic", "kind_of_order_is_decided_in_this_method": true, "net_moment_μB_per_formula_unit": 0.0, "site_moments_μB": {"Pu": [4.41, -4.41]}, "with_spin_orbit": {"sizes_of_spin_moments_μB": {"Pu": 4.22}}, "without_it_on_the_same_k_points": {"sizes_of_spin_moments_μB": {"Pu": 4.42}}, "list_of_orders_from_another_structure_or_filling": [{"order": "the ground state's order (spins opposed in half of the Pu–Pu pairs at 3.81 Å and all at 5.39 Å)", "energy_meV_per_magnetic_atom": -171}, {"order": "spins opposed in 1/3 of the Pu–Pu pairs at 3.81 Å and 1/3 at 5.39 Å", "energy_meV_per_magnetic_atom": -25}, {"order": "spins opposed in 2/3 of the Pu–Pu pairs at 3.81 Å and 1/3 at 5.39 Å", "energy_meV_per_magnetic_atom": -23}, {"order": "parallel spins", "energy_meV_per_magnetic_atom": 0}]}, "ground_state": {"method": "r²SCAN", "program": "dft", "energy_above_hull_meV_per_atom": 0}, "notes_on_the_results": {"notes": ["By their coarse meshes of k-points, the list's energies can be several meV off.", "The runs in the list of orders had another structure, spin state or filling of the orbitals than the ground state, so their energies don't measure the coupling of its spins.", "Spins are opposed in half of the Pu–Pu pairs at 3.77 Å and in all at 5.33 Å. The spins form alternating (111) layers, 3.1 Å apart.", "This is the lowest state found from five collinear starts. The list's distances and energies, per Pu, are from rougher runs with fewer k-points, on the structure to which parallel spins first relaxed. With the two compared states relaxed and with the full k-points, this state lies 156 meV per Pu below parallel spins. The list leaves out further states, from +12.8 up. In the list, the states at −25 and 0 are metals.", "Parallel spins gain 33 meV per Pu by a distortion that changes the crystal's symmetry, to which an opposed order led, and the comparison allows for that. Much of that gain may come from another filling of the f orbitals, and not from the atoms' moves.", "In its magnetic order, a distortion strains the crystal by up to 1.8% and shifts atoms by up to 0.05 Å, which is averaged out in the structure that is given.", "The ground state's bands, in r²SCAN, touch or overlap only slightly, and that functional can close a real gap."]}}